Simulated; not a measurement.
{"series": "XPS lines: the vacancy at site 99 in a stack of HfO₂/SiO₂ on Si(001), and in stacks of the same bonding, by the channel's share of Ge", "what_changes": "the channel's share of Ge. The atom with the hole differs too, as each member says", "about": "These values are gathered from the members' own records, and the series may have further members that aren't given here. A pair of members is compared in the methods that have both. The methods disagree on it if two put it in opposite orders, each by more than any stated margin, and it's otherwise too close to tell if one is within that margin. Signs are counted likewise. A percentage is null where the mean size is within the margin. Agreement between methods doesn't show that they're right.", "quantities": [{"quantity": "the change that the defect makes in an atom's O 1s binding energy, in eV, with the defect in charge 0", "methods_and_checks": [{"for": ["0%: a vacancy of O (built at O99), 0.1 Å into the amorphous SiO₂ from interface 1: O106, 2.2 Å from the defect's centre, with bonds to two Si"], "about": "XPS binding energies by ΔSCF in VASP 6.6.1, with plane waves to 420 eV and PAW potentials, in the screened hybrid HSE06, the meta-GGA r²SCAN and the GGA PBEsol, each self-consistent. A binding energy is the total energy with one core electron taken from one atom, less the ground state's, with the atoms held. The valence electrons relax about the hole. The hole is spherical and has no spin, and the other core electrons are frozen, so there are no multiplets, spin–orbit splittings, satellites or widths. The structures were relaxed beforehand in our DFT code's HSE06. The runs have the one k-point (¼, ¼, ¼). The electron leaves the cell, and the hole's periodic images are removed by this study's own solution of Komsa and Pasquarello's model, with the layers' calculated optical permittivities. That leaves a lone hole at its nearest interface, with the thick layer on each side going on for ever, and with any layer of under 8.5 Å between them as it is. No layer has free carriers. The defect has the lowest form that a search found near its site, from starts that were built by rule or proposed by learned potentials. It's named as it was built, and its bonds show what it became. Only a few of the added and near atoms have a hole. Most near ones were picked for a bond to an added atom or for the largest change of their potential in our DFT code, so they aren't typical. Each charge has the spin that a search for lower electronic states found in our DFT code, and keeps it with the hole. Of the charges that stayed at the defect, those given are up to three that HSE06 has lowest as the Fermi level crosses the gap of Si, with the one at its top, and the neutral one of a bare O vacancy. None under −4 was tried, and those over +4 only for some impurities and added protons. The defect's own images are removed by that model too, with static permittivities, and its cell is lined up with the clean stack at the far atoms. Each binding energy is calculated as a difference from the same line in a gas, and put on an absolute scale by the measured O 1s at 539.9 eV in H₂O (as given in Huang, J. Chem. Theory Comput., 20, 7990, 2024). A shift uses no measured value. The valence edge of Si is its bulk's, at the layer's middle in the clean stack, in each functional's own bands, and a crystal's includes spin–orbit coupling. Its distance from this cell's last filled level is our DFT code's, with r²SCAN's for PBEsol. A measurement from the Fermi level is higher by that level's height over the edge. Against measurements, this study's HSE06 values (r²SCAN's at metals) were off on average by 0.32 eV (28.4%) in 55 shifts of atoms at interfaces or defects (with the right sign in 50 of the 51 of 0.3 eV or more), 0.33 eV (12.1%) in 16 shifts between layers (with the right sign in 16 of the 16 of 0.3 eV or more) and 0.42 eV (42% of a typical shift of 1 eV) in 38 lines counted from another element's or from a metal's Fermi level. Our marks are 25% with nine right signs in ten for each of the first two groups, and 0.5 eV for the third. By those, the first misses. Without GeO₂'s values, whose miss led us to change Ge's PAW file, the first group was 0.29 eV (26.6%) off, and the first misses. 49 more measured values have no calculated one. A measured peak's assignment to a bonding is itself often inferred, and some were measured on another shell, as Ga's and Ge's 3d. Of the shifts in the first two groups, O's 12 were 0.50 eV (32.1%) off. As a test of the frozen core, HSE06's shifts between gas molecules were set against all-electron ΔSCF in PySCF: O 1s was, on average over 15 shifts, 0.02 eV (1%) off. Each value is one atom's, in one small model, and atoms of one bonding differ by a few tenths of an eV in a glass. The core is frozen but for the hole."}, {"for": ["25%: a vacancy of O (built at O99), at interface 1: O106, 2.2 Å from the defect's centre, with bonds to two Si"], "about": "XPS binding energies by ΔSCF in VASP 6.6.1, with plane waves to 420 eV and PAW potentials, in the screened hybrid HSE06, the meta-GGA r²SCAN and the GGA PBEsol, each self-consistent. A binding energy is the total energy with one core electron taken from one atom, less the ground state's, with the atoms held. The valence electrons relax about the hole. The hole is spherical and has no spin, and the other core electrons are frozen, so there are no multiplets, spin–orbit splittings, satellites or widths. The structures were relaxed beforehand in our DFT code's HSE06. The runs have the one k-point (¼, ¼, ¼). The electron leaves the cell, and the hole's periodic images are removed by this study's own solution of Komsa and Pasquarello's model, with the layers' calculated optical permittivities. That leaves a lone hole at its nearest interface, with the thick layer on each side going on for ever, and with any layer of under 8.5 Å between them as it is. No layer has free carriers. The defect has the lowest form that a search found near its site, from starts that were built by rule or proposed by learned potentials. It's named as it was built, and its bonds show what it became. Only a few of the added and near atoms have a hole. Most near ones were picked for a bond to an added atom or for the largest change of their potential in our DFT code, so they aren't typical. Each charge has the spin that a search for lower electronic states found in our DFT code, and keeps it with the hole. Of the charges that stayed at the defect, those given are up to three that HSE06 has lowest as the Fermi level crosses the gap of Si₀.₇₅Ge₀.₂₅, with the one at its top, and the neutral one of a bare O vacancy. None under −4 was tried, and those over +4 only for some impurities and added protons. The defect's own images are removed by that model too, with static permittivities, and its cell is lined up with the clean stack at the far atoms. Each binding energy is calculated as a difference from the same line in a gas, and put on an absolute scale by the measured O 1s at 539.9 eV in H₂O (as given in Huang, J. Chem. Theory Comput., 20, 7990, 2024). A shift uses no measured value. The valence edge of Si₀.₇₅Ge₀.₂₅ is its bulk's, at the layer's middle in the clean stack, in each functional's own bands, and a crystal's includes spin–orbit coupling. Its distance from this cell's last filled level is our DFT code's, with r²SCAN's for PBEsol. A measurement from the Fermi level is higher by that level's height over the edge. Against measurements, this study's HSE06 values (r²SCAN's at metals) were off on average by 0.32 eV (28.4%) in 55 shifts of atoms at interfaces or defects (with the right sign in 50 of the 51 of 0.3 eV or more), 0.33 eV (12.1%) in 16 shifts between layers (with the right sign in 16 of the 16 of 0.3 eV or more) and 0.42 eV (42% of a typical shift of 1 eV) in 38 lines counted from another element's or from a metal's Fermi level. Our marks are 25% with nine right signs in ten for each of the first two groups, and 0.5 eV for the third. By those, the first misses. Without GeO₂'s values, whose miss led us to change Ge's PAW file, the first group was 0.29 eV (26.6%) off, and the first misses. 49 more measured values have no calculated one. A measured peak's assignment to a bonding is itself often inferred, and some were measured on another shell, as Ga's and Ge's 3d. Of the shifts in the first two groups, O's 12 were 0.50 eV (32.1%) off. As a test of the frozen core, HSE06's shifts between gas molecules were set against all-electron ΔSCF in PySCF: O 1s was, on average over 15 shifts, 0.02 eV (1%) off. Each value is one atom's, in one small model, and atoms of one bonding differ by a few tenths of an eV in a glass. The core is frozen but for the hole."}, {"for": ["50%: a vacancy of O (built at O99), 0.1 Å into the amorphous SiO₂ from interface 1: O106, 2.2 Å from the defect's centre, with bonds to two Si"], "about": "XPS binding energies by ΔSCF in VASP 6.6.1, with plane waves to 420 eV and PAW potentials, in the screened hybrid HSE06, the meta-GGA r²SCAN and the GGA PBEsol, each self-consistent. A binding energy is the total energy with one core electron taken from one atom, less the ground state's, with the atoms held. The valence electrons relax about the hole. The hole is spherical and has no spin, and the other core electrons are frozen, so there are no multiplets, spin–orbit splittings, satellites or widths. The structures were relaxed beforehand in our DFT code's HSE06. The runs have the one k-point (¼, ¼, ¼). The electron leaves the cell, and the hole's periodic images are removed by this study's own solution of Komsa and Pasquarello's model, with the layers' calculated optical permittivities. That leaves a lone hole at its nearest interface, with the thick layer on each side going on for ever, and with any layer of under 8.5 Å between them as it is. No layer has free carriers. The defect has the lowest form that a search found near its site, from starts that were built by rule or proposed by learned potentials. It's named as it was built, and its bonds show what it became. Only a few of the added and near atoms have a hole. Most near ones were picked for a bond to an added atom or for the largest change of their potential in our DFT code, so they aren't typical. Each charge has the spin that a search for lower electronic states found in our DFT code, and keeps it with the hole. Of the charges that stayed at the defect, those given are up to three that HSE06 has lowest as the Fermi level crosses the gap of Si₀.₅Ge₀.₅, with the one at its top, and the neutral one of a bare O vacancy. None under −4 was tried, and those over +4 only for some impurities and added protons. The defect's own images are removed by that model too, with static permittivities, and its cell is lined up with the clean stack at the far atoms. Each binding energy is calculated as a difference from the same line in a gas, and put on an absolute scale by the measured O 1s at 539.9 eV in H₂O (as given in Huang, J. Chem. Theory Comput., 20, 7990, 2024). A shift uses no measured value. The valence edge of Si₀.₅Ge₀.₅ is its bulk's, at the layer's middle in the clean stack, in each functional's own bands, and a crystal's includes spin–orbit coupling. Its distance from this cell's last filled level is our DFT code's, with r²SCAN's for PBEsol. A measurement from the Fermi level is higher by that level's height over the edge. Against measurements, this study's HSE06 values (r²SCAN's at metals) were off on average by 0.32 eV (28.4%) in 55 shifts of atoms at interfaces or defects (with the right sign in 50 of the 51 of 0.3 eV or more), 0.33 eV (12.1%) in 16 shifts between layers (with the right sign in 16 of the 16 of 0.3 eV or more) and 0.42 eV (42% of a typical shift of 1 eV) in 38 lines counted from another element's or from a metal's Fermi level. Our marks are 25% with nine right signs in ten for each of the first two groups, and 0.5 eV for the third. By those, the first misses. Without GeO₂'s values, whose miss led us to change Ge's PAW file, the first group was 0.29 eV (26.6%) off, and the first misses. 49 more measured values have no calculated one. A measured peak's assignment to a bonding is itself often inferred, and some were measured on another shell, as Ga's and Ge's 3d. Of the shifts in the first two groups, O's 12 were 0.50 eV (32.1%) off. As a test of the frozen core, HSE06's shifts between gas molecules were set against all-electron ΔSCF in PySCF: O 1s was, on average over 15 shifts, 0.02 eV (1%) off. Each value is one atom's, in one small model, and atoms of one bonding differ by a few tenths of an eV in a glass. The core is frozen but for the hole."}], "members": [{"member": "0%: a vacancy of O (built at O99), 0.1 Å into the amorphous SiO₂ from interface 1: O106, 2.2 Å from the defect's centre, with bonds to two Si", "HSE06": -0.07, "r²SCAN": -0.08, "PBEsol": -0.08}, {"member": "25%: a vacancy of O (built at O99), at interface 1: O106, 2.2 Å from the defect's centre, with bonds to two Si", "HSE06": -0.08, "r²SCAN": -0.09, "PBEsol": -0.09}, {"member": "50%: a vacancy of O (built at O99), 0.1 Å into the amorphous SiO₂ from interface 1: O106, 2.2 Å from the defect's centre, with bonds to two Si", "HSE06": -0.09, "r²SCAN": -0.1, "PBEsol": -0.1}], "agreement": {"margin": 0.1, "all methods": {"on_each_member's_sign": {"agree": 0, "disagree": 0, "too_close_to_tell": 3}, "on_each_pair's_order": {"agree": 0, "disagree": 0, "too_close_to_tell": 3}}, "r²SCAN against HSE06": {"on_each_member's_sign": {"agree": 0, "disagree": 0, "too_close_to_tell": 3}, "on_each_pair's_order": {"agree": 0, "disagree": 0, "too_close_to_tell": 3}, "mean_difference": -0.01, "mean_absolute_difference_as_percent_of_the_mean_size": null, "mean_absolute_difference_in_changes_between_members_as_percent_of_their_mean_size": null}, "PBEsol against HSE06": {"on_each_member's_sign": {"agree": 0, "disagree": 0, "too_close_to_tell": 3}, "on_each_pair's_order": {"agree": 0, "disagree": 0, "too_close_to_tell": 3}, "mean_difference": -0.01, "mean_absolute_difference_as_percent_of_the_mean_size": null, "mean_absolute_difference_in_changes_between_members_as_percent_of_their_mean_size": null}}}, {"quantity": "the change that the defect makes in an atom's Si 2p binding energy, in eV, with the defect in charge 0", "methods_and_checks": [{"for": ["0%: a vacancy of O (built at O99), 0.1 Å into the amorphous SiO₂ from interface 1: Si95, 1.3 Å from the defect's centre, with bonds to three Si and one O", "0%: a vacancy of O (built at O99), 0.1 Å into the amorphous SiO₂ from interface 1: Si96, 1.3 Å from the defect's centre, with bonds to three Si and one O"], "about": "XPS binding energies by ΔSCF in VASP 6.6.1, with plane waves to 420 eV and PAW potentials, in the screened hybrid HSE06, the meta-GGA r²SCAN and the GGA PBEsol, each self-consistent. A binding energy is the total energy with one core electron taken from one atom, less the ground state's, with the atoms held. The valence electrons relax about the hole. The hole is spherical and has no spin, and the other core electrons are frozen, so there are no multiplets, spin–orbit splittings, satellites or widths. The structures were relaxed beforehand in our DFT code's HSE06. The runs have the one k-point (¼, ¼, ¼). The electron leaves the cell, and the hole's periodic images are removed by this study's own solution of Komsa and Pasquarello's model, with the layers' calculated optical permittivities. That leaves a lone hole at its nearest interface, with the thick layer on each side going on for ever, and with any layer of under 8.5 Å between them as it is. No layer has free carriers. The defect has the lowest form that a search found near its site, from starts that were built by rule or proposed by learned potentials. It's named as it was built, and its bonds show what it became. Only a few of the added and near atoms have a hole. Most near ones were picked for a bond to an added atom or for the largest change of their potential in our DFT code, so they aren't typical. Each charge has the spin that a search for lower electronic states found in our DFT code, and keeps it with the hole. Of the charges that stayed at the defect, those given are up to three that HSE06 has lowest as the Fermi level crosses the gap of Si, with the one at its top, and the neutral one of a bare O vacancy. None under −4 was tried, and those over +4 only for some impurities and added protons. The defect's own images are removed by that model too, with static permittivities, and its cell is lined up with the clean stack at the far atoms. Each binding energy is calculated as a difference from the same line in a gas, and put on an absolute scale by the measured Si 2p at 107.3 eV in SiH₄ (as given in Ozaki, arXiv:1607.05544, 2016). A shift uses no measured value. The valence edge of Si is its bulk's, at the layer's middle in the clean stack, in each functional's own bands, and a crystal's includes spin–orbit coupling. Its distance from this cell's last filled level is our DFT code's, with r²SCAN's for PBEsol. A measurement from the Fermi level is higher by that level's height over the edge. Against measurements, this study's HSE06 values (r²SCAN's at metals) were off on average by 0.32 eV (28.4%) in 55 shifts of atoms at interfaces or defects (with the right sign in 50 of the 51 of 0.3 eV or more), 0.33 eV (12.1%) in 16 shifts between layers (with the right sign in 16 of the 16 of 0.3 eV or more) and 0.42 eV (42% of a typical shift of 1 eV) in 38 lines counted from another element's or from a metal's Fermi level. Our marks are 25% with nine right signs in ten for each of the first two groups, and 0.5 eV for the third. By those, the first misses. Without GeO₂'s values, whose miss led us to change Ge's PAW file, the first group was 0.29 eV (26.6%) off, and the first misses. 49 more measured values have no calculated one. A measured peak's assignment to a bonding is itself often inferred, and some were measured on another shell, as Ga's and Ge's 3d. Of the shifts in the first two groups, Si's 36 were 0.20 eV (10.8%) off. As a test of the frozen core, HSE06's shifts between gas molecules were set against all-electron ΔSCF in PySCF: Si 2p was, on average over 5 shifts, 0.26 eV (12%) too large. Each value is one atom's, in one small model, and atoms of one bonding differ by a few tenths of an eV in a glass. The core is frozen but for the hole."}, {"for": ["25%: a vacancy of O (built at O99), at interface 1: Si95, 1.3 Å from the defect's centre, with bonds to three Si and one O", "25%: a vacancy of O (built at O99), at interface 1: Si96, 1.3 Å from the defect's centre, with bonds to two Si, one Ge and one O"], "about": "XPS binding energies by ΔSCF in VASP 6.6.1, with plane waves to 420 eV and PAW potentials, in the screened hybrid HSE06, the meta-GGA r²SCAN and the GGA PBEsol, each self-consistent. A binding energy is the total energy with one core electron taken from one atom, less the ground state's, with the atoms held. The valence electrons relax about the hole. The hole is spherical and has no spin, and the other core electrons are frozen, so there are no multiplets, spin–orbit splittings, satellites or widths. The structures were relaxed beforehand in our DFT code's HSE06. The runs have the one k-point (¼, ¼, ¼). The electron leaves the cell, and the hole's periodic images are removed by this study's own solution of Komsa and Pasquarello's model, with the layers' calculated optical permittivities. That leaves a lone hole at its nearest interface, with the thick layer on each side going on for ever, and with any layer of under 8.5 Å between them as it is. No layer has free carriers. The defect has the lowest form that a search found near its site, from starts that were built by rule or proposed by learned potentials. It's named as it was built, and its bonds show what it became. Only a few of the added and near atoms have a hole. Most near ones were picked for a bond to an added atom or for the largest change of their potential in our DFT code, so they aren't typical. Each charge has the spin that a search for lower electronic states found in our DFT code, and keeps it with the hole. Of the charges that stayed at the defect, those given are up to three that HSE06 has lowest as the Fermi level crosses the gap of Si₀.₇₅Ge₀.₂₅, with the one at its top, and the neutral one of a bare O vacancy. None under −4 was tried, and those over +4 only for some impurities and added protons. The defect's own images are removed by that model too, with static permittivities, and its cell is lined up with the clean stack at the far atoms. Each binding energy is calculated as a difference from the same line in a gas, and put on an absolute scale by the measured Si 2p at 107.3 eV in SiH₄ (as given in Ozaki, arXiv:1607.05544, 2016). A shift uses no measured value. The valence edge of Si₀.₇₅Ge₀.₂₅ is its bulk's, at the layer's middle in the clean stack, in each functional's own bands, and a crystal's includes spin–orbit coupling. Its distance from this cell's last filled level is our DFT code's, with r²SCAN's for PBEsol. A measurement from the Fermi level is higher by that level's height over the edge. Against measurements, this study's HSE06 values (r²SCAN's at metals) were off on average by 0.32 eV (28.4%) in 55 shifts of atoms at interfaces or defects (with the right sign in 50 of the 51 of 0.3 eV or more), 0.33 eV (12.1%) in 16 shifts between layers (with the right sign in 16 of the 16 of 0.3 eV or more) and 0.42 eV (42% of a typical shift of 1 eV) in 38 lines counted from another element's or from a metal's Fermi level. Our marks are 25% with nine right signs in ten for each of the first two groups, and 0.5 eV for the third. By those, the first misses. Without GeO₂'s values, whose miss led us to change Ge's PAW file, the first group was 0.29 eV (26.6%) off, and the first misses. 49 more measured values have no calculated one. A measured peak's assignment to a bonding is itself often inferred, and some were measured on another shell, as Ga's and Ge's 3d. Of the shifts in the first two groups, Si's 36 were 0.20 eV (10.8%) off. As a test of the frozen core, HSE06's shifts between gas molecules were set against all-electron ΔSCF in PySCF: Si 2p was, on average over 5 shifts, 0.26 eV (12%) too large. Each value is one atom's, in one small model, and atoms of one bonding differ by a few tenths of an eV in a glass. The core is frozen but for the hole."}, {"for": ["50%: a vacancy of O (built at O99), 0.1 Å into the amorphous SiO₂ from interface 1: Si95, 1.3 Å from the defect's centre, with bonds to two Ge, one O and one Si", "50%: a vacancy of O (built at O99), 0.1 Å into the amorphous SiO₂ from interface 1: Si96, 1.3 Å from the defect's centre, with bonds to two Si, one Ge and one O"], "about": "XPS binding energies by ΔSCF in VASP 6.6.1, with plane waves to 420 eV and PAW potentials, in the screened hybrid HSE06, the meta-GGA r²SCAN and the GGA PBEsol, each self-consistent. A binding energy is the total energy with one core electron taken from one atom, less the ground state's, with the atoms held. The valence electrons relax about the hole. The hole is spherical and has no spin, and the other core electrons are frozen, so there are no multiplets, spin–orbit splittings, satellites or widths. The structures were relaxed beforehand in our DFT code's HSE06. The runs have the one k-point (¼, ¼, ¼). The electron leaves the cell, and the hole's periodic images are removed by this study's own solution of Komsa and Pasquarello's model, with the layers' calculated optical permittivities. That leaves a lone hole at its nearest interface, with the thick layer on each side going on for ever, and with any layer of under 8.5 Å between them as it is. No layer has free carriers. The defect has the lowest form that a search found near its site, from starts that were built by rule or proposed by learned potentials. It's named as it was built, and its bonds show what it became. Only a few of the added and near atoms have a hole. Most near ones were picked for a bond to an added atom or for the largest change of their potential in our DFT code, so they aren't typical. Each charge has the spin that a search for lower electronic states found in our DFT code, and keeps it with the hole. Of the charges that stayed at the defect, those given are up to three that HSE06 has lowest as the Fermi level crosses the gap of Si₀.₅Ge₀.₅, with the one at its top, and the neutral one of a bare O vacancy. None under −4 was tried, and those over +4 only for some impurities and added protons. The defect's own images are removed by that model too, with static permittivities, and its cell is lined up with the clean stack at the far atoms. Each binding energy is calculated as a difference from the same line in a gas, and put on an absolute scale by the measured Si 2p at 107.3 eV in SiH₄ (as given in Ozaki, arXiv:1607.05544, 2016). A shift uses no measured value. The valence edge of Si₀.₅Ge₀.₅ is its bulk's, at the layer's middle in the clean stack, in each functional's own bands, and a crystal's includes spin–orbit coupling. Its distance from this cell's last filled level is our DFT code's, with r²SCAN's for PBEsol. A measurement from the Fermi level is higher by that level's height over the edge. Against measurements, this study's HSE06 values (r²SCAN's at metals) were off on average by 0.32 eV (28.4%) in 55 shifts of atoms at interfaces or defects (with the right sign in 50 of the 51 of 0.3 eV or more), 0.33 eV (12.1%) in 16 shifts between layers (with the right sign in 16 of the 16 of 0.3 eV or more) and 0.42 eV (42% of a typical shift of 1 eV) in 38 lines counted from another element's or from a metal's Fermi level. Our marks are 25% with nine right signs in ten for each of the first two groups, and 0.5 eV for the third. By those, the first misses. Without GeO₂'s values, whose miss led us to change Ge's PAW file, the first group was 0.29 eV (26.6%) off, and the first misses. 49 more measured values have no calculated one. A measured peak's assignment to a bonding is itself often inferred, and some were measured on another shell, as Ga's and Ge's 3d. Of the shifts in the first two groups, Si's 36 were 0.20 eV (10.8%) off. As a test of the frozen core, HSE06's shifts between gas molecules were set against all-electron ΔSCF in PySCF: Si 2p was, on average over 5 shifts, 0.26 eV (12%) too large. Each value is one atom's, in one small model, and atoms of one bonding differ by a few tenths of an eV in a glass. The core is frozen but for the hole."}], "members": [{"member": "0%: a vacancy of O (built at O99), 0.1 Å into the amorphous SiO₂ from interface 1: Si95, 1.3 Å from the defect's centre, with bonds to three Si and one O", "HSE06": -0.6, "r²SCAN": -0.64, "PBEsol": -0.56}, {"member": "0%: a vacancy of O (built at O99), 0.1 Å into the amorphous SiO₂ from interface 1: Si96, 1.3 Å from the defect's centre, with bonds to three Si and one O", "HSE06": -0.65, "r²SCAN": -0.69, "PBEsol": -0.6}, {"member": "25%: a vacancy of O (built at O99), at interface 1: Si95, 1.3 Å from the defect's centre, with bonds to three Si and one O", "HSE06": -0.61, "r²SCAN": -0.66, "PBEsol": -0.57}, {"member": "25%: a vacancy of O (built at O99), at interface 1: Si96, 1.3 Å from the defect's centre, with bonds to two Si, one Ge and one O", "HSE06": -0.65, "r²SCAN": -0.69, "PBEsol": -0.6}, {"member": "50%: a vacancy of O (built at O99), 0.1 Å into the amorphous SiO₂ from interface 1: Si95, 1.3 Å from the defect's centre, with bonds to two Ge, one O and one Si", "HSE06": -0.62, "r²SCAN": -0.67, "PBEsol": -0.58}, {"member": "50%: a vacancy of O (built at O99), 0.1 Å into the amorphous SiO₂ from interface 1: Si96, 1.3 Å from the defect's centre, with bonds to two Si, one Ge and one O", "HSE06": -0.67, "r²SCAN": -0.71, "PBEsol": -0.63}], "agreement": {"margin": 0.1, "all methods": {"on_each_member's_sign": {"agree": 6, "disagree": 0}, "on_each_pair's_order": {"agree": 0, "disagree": 0, "too_close_to_tell": 15}}, "r²SCAN against HSE06": {"on_each_member's_sign": {"agree": 6, "disagree": 0}, "on_each_pair's_order": {"agree": 0, "disagree": 0, "too_close_to_tell": 15}, "mean_difference": -0.0433, "mean_absolute_difference_as_percent_of_the_mean_size": 6.8, "mean_absolute_difference_in_changes_between_members_as_percent_of_their_mean_size": null}, "PBEsol against HSE06": {"on_each_member's_sign": {"agree": 6, "disagree": 0}, "on_each_pair's_order": {"agree": 0, "disagree": 0, "too_close_to_tell": 15}, "mean_difference": 0.0433, "mean_absolute_difference_as_percent_of_the_mean_size": 6.8, "mean_absolute_difference_in_changes_between_members_as_percent_of_their_mean_size": null}}}]}